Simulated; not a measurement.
{"formula": "CaEu2SbO6", "space_group": "P2_1/c", "property": "band gap", "method": {"name": "HSE06, without phonons or spin–orbit coupling", "program": "dft", "known_error": "In our tests HSE06 left no gap in two magnets that are measured to have one of about 1 eV or more."}, "notes": ["The calculation keeps the crystal's symmetry, so it could miss a gap that needs orbitals or charges to order, or atoms to pair.", "The remaining notes are on the crystal's structure and ground state.", "r²SCAN can make the volume of a compound of divalent Eu 5% too small. It also binds trivalent Eu too weakly, by about 0.6 eV for each Eu atom beyond its usual error, in our test against measurement.", "r²SCAN can choose the wrong magnetic order in a metal."], "caution": "The crystal's structure or ground state is in some doubt; see the notes after the results.", "values": {"band_gap_eV": 0.0}, "structure": {"cell": {"a": 5.675, "b": 5.908, "c": 9.959, "beta": 124.93}, "sites": [["Ca", "2a", 0, 0, 0], ["Eu", "4e", 0.2615, 0.0537, 0.7475], ["Sb", "2d", 0.5, 0, 0.5], ["O", "4e", 0.1601, 0.0469, 0.2699], ["O", "4e", 0.2655, 0.6806, 0.0509], ["O", "4e", 0.3888, 0.2191, 0.0637]], "relaxed_in": "r²SCAN", "starting_structure": "a guess, made by putting other elements into another crystal's structure, and relaxing or resizing it with learned potentials"}, "ground_state": {"method": "r²SCAN", "program": "dft", "energy_above_hull_meV_per_atom": 0, "band_gap_eV": 0.0, "band_gap_with_spin_orbit_eV": 0.0, "magnetic_order": "antiferromagnetic", "kind_of_order_is_decided_in_this_method": false}, "notes_on_the_results": {"notes": ["The remaining notes are on the crystal's structure and ground state.", "Its Eu has a moment of about 6 μB, which marks it as trivalent, or nearly so. The real trivalent ion has no moment in its ground state, since its orbital moment, which is left out here, cancels its spin. r²SCAN also puts its one empty majority-spin 4f level at or just above the Fermi level, which closes any real gap or makes it far too narrow.", "The magnetic order is undecided, since the lowest states are too close to rank with confidence.", "r²SCAN puts europium's filled 4f states too high, which often closes a gap. In that functional the crystal's electrons nearly fill whole bands, so the real one may well be a semiconductor."]}, "run_times": {"this_property": ["HSE06 single point with band energies, 2 runs (20 atoms, 60 k-points, bands at 8 k-points, spin-polarised): 44 to 61 min each on 16 vCPUs (Intel Xeon).", "PBEsol+U single point, with its SCF unconverged (20 atoms, 12 k-points, spin-polarised): 2.2 min on 4 vCPUs (Intel Xeon).", "PBEsol+U single point, 2 runs (20 atoms, 12 k-points, spin-polarised): 91 s to 2.2 min each on 4 vCPUs (Intel Xeon).", "PBEsol+U search for the lowest filling of the orbitals (20 atoms, 12 k-points, spin-polarised, light settings): 13 min on 4 vCPUs (Intel Xeon).", "Together these used 29 vCPU-hours."]}}